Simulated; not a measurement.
{"formula": "Cs4PbU3O12", "space_group": "Im-3m", "property": "spin–orbit splittings at the band edges", "method": {"name": "r²SCAN with spin–orbit coupling", "program": "dft", "known_error": "In our tests on 11 semiconductors with no atom heavier than tellurium, r²SCAN's split-off energies were typically 5% under the measured ones (in Carrier and Wei, arXiv:cond-mat/0403409), while its gaps are usually too narrow, and its spin splittings have had only one test against measurement (Sakano et al., arXiv:1205.3005)."}, "notes": ["The bands, and so the gap, were made self-consistent with spin–orbit coupling, with no atom moved.", "The crystal has an inversion, which with time reversal keeps every level twofold, so no band's spins are split.", "The remaining notes are on the crystal's structure and ground state.", "Where empty 5f levels set the gap, that in r²SCAN can be far narrower than a hybrid functional's, and we haven't tested it against measurement.", "With spin–orbit coupling a gap in r²SCAN is usually too narrow, so it needn't be nearer the real one than the gap without."], "caution": "Some of these results are doubtful; see the notes after them.", "values": {"r²SCAN_gap_without_the_coupling_eV": 2.17, "r²SCAN_gap_with_the_coupling_eV": 1.7, "valence_top_at": "Γ", "conduction_bottom_at": "H", "valence_spin_splitting_meV": 0, "valence_spin_splitting_coefficient_α_eV_Å": 0, "conduction_spin_splitting_meV": 0, "conduction_spin_splitting_coefficient_α_eV_Å": 0}, "structure": {"cell": {"a": 8.914}, "sites": [["Cs", "8c", 0.25, 0.25, 0.25], ["Pb", "2a", 0, 0, 0], ["U", "6b", 0, 0.5, 0.5], ["O", "12d", 0.25, 0, 0.5], ["O", "12e", 0.284, 0, 0]], "relaxed_in": "r²SCAN", "starting_structure": "a calculated one from the Alexandria database"}, "ground_state": {"method": "r²SCAN", "program": "dft", "energy_above_hull_meV_per_atom": 15, "magnetic_order": "none"}, "notes_on_the_results": {"notes": ["Without the coupling, the conduction edge at H has three levels within 3.6 meV. With it, the second pair of levels there lies 98 meV higher than the first, and the third 98 meV higher. The closest fit to one threefold level has a split-off energy of 98 meV. That doesn't count as a value, since they may be unrelated f levels of U.", "Without the coupling, the valence edge isn't a threefold level that lies clear of the other bands, so it gets no split-off energy."]}, "run_times": {"this_property": ["r²SCAN+SOC single point with band energies (20 atoms, 3×3×3 k-mesh, with a search for the band edges over many further k-points): 8 s on 16 vCPUs (AMD EPYC)."]}}